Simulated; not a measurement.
{"material": "amorphous Al₇₃Si₂₂Ba₅ oxide", "nominal_atomic_percent": {"Al": 28.24, "Ba": 1.93, "O": 61.32, "Si": 8.51}, "how_its_cells_were_made": "The learned potential PET-MAD-S 1.6 cooled 6 melts of about 100 atoms (starting temperature 3700 to 4100 K) at 81 to 89 K/ps, with its pressure corrected to DFT's, to 45% of their starting temperature, and then to 300 K in a few ps. VASP, in r²SCAN+rVV10 without spin, then relaxed each glass's atoms and volume at 0 K. Springs kept the hot anions from pairing. So fast a quench leaves more disorder than a real glass has, and the composition may really crystallise or unmix.", "cell": "Number 6 of 6. One cell's values scatter about the glass's.", "atoms_in_the_cell": {"Al": 28, "Ba": 2, "O": 62, "Si": 9}, "structure": {"method": "A learned potential's quench, last relaxed in r²SCAN+rVV10 by our DFT code.", "cubic_cell_side_angstrom": 10.75, "positions_angstrom": {"Al": [[3.78, 1.92, 8.03], [3.64, 0.98, 10.57], [5.56, 9.87, 4.0], [1.76, 4.67, 9.11], [6.2, 6.53, 0.35], [1.71, 6.68, 0.64], [6.49, 0.37, 7.15], [8.08, 9.89, 4.93], [6.5, 6.06, 6.6], [8.51, 2.01, 10.68], [4.84, 4.32, 9.81], [3.78, 6.79, 8.0], [8.01, 1.82, 3.7], [8.48, 7.01, 4.83], [2.75, 9.68, 7.85], [4.53, 2.14, 3.13], [5.76, 2.93, 5.85], [8.26, 3.82, 5.56], [1.3, 2.1, 6.13], [7.24, 8.73, 2.1], [3.8, 4.98, 1.96], [2.93, 8.07, 3.09], [0.98, 7.06, 8.09], [0.38, 1.7, 10.31], [5.59, 6.95, 3.61], [1.9, 3.17, 1.26], [9.86, 5.09, 7.31], [9.39, 7.45, 0.54]], "Ba": [[2.75, 5.09, 5.42], [0.17, 10.57, 2.22]], "O": [[4.85, 6.34, 6.78], [3.16, 10.04, 6.19], [3.08, 0.46, 8.74], [4.62, 1.37, 1.37], [0.83, 5.03, 7.66], [2.21, 5.05, 1.17], [9.05, 5.03, 8.84], [10.09, 7.02, 7.47], [10.75, 5.08, 3.35], [6.47, 10.41, 5.5], [7.26, 2.37, 5.16], [9.29, 3.31, 6.91], [8.06, 6.25, 0.18], [2.37, 7.09, 7.08], [9.9, 1.71, 0.88], [2.26, 9.62, 3.61], [9.62, 7.39, 3.62], [3.9, 8.5, 8.66], [5.92, 7.96, 10.19], [7.49, 7.2, 7.52], [8.71, 8.83, 1.29], [3.56, 5.15, 8.9], [3.45, 3.29, 2.28], [5.32, 1.76, 7.13], [7.18, 0.91, 0.21], [1.49, 6.38, 9.69], [4.28, 2.62, 9.64], [9.0, 5.48, 5.71], [4.67, 10.28, 10.55], [6.37, 7.18, 2.01], [1.84, 1.11, 4.8], [7.84, 3.6, 0.05], [0.26, 10.71, 9.97], [0.67, 3.42, 5.17], [8.14, 0.91, 7.22], [1.6, 7.05, 3.72], [7.24, 8.75, 3.86], [2.78, 7.8, 1.37], [4.3, 0.45, 4.01], [6.06, 9.95, 8.32], [6.13, 10.11, 2.2], [1.13, 8.98, 8.23], [9.2, 9.37, 8.29], [0.78, 2.76, 2.56], [10.41, 8.1, 10.07], [2.05, 1.44, 0.54], [4.21, 5.94, 3.32], [0.09, 6.84, 1.46], [0.1, 1.24, 7.06], [8.84, 0.31, 3.92], [4.97, 5.19, 0.65], [6.37, 5.17, 9.39], [1.17, 3.39, 10.18], [8.81, 8.56, 5.84], [4.58, 8.4, 3.86], [6.78, 6.45, 4.82], [9.54, 2.01, 9.19], [9.14, 3.2, 3.9], [4.64, 3.13, 4.59], [2.61, 2.78, 7.11], [6.7, 4.32, 6.47], [6.55, 1.82, 2.68]], "Si": [[8.83, 8.06, 7.42], [2.85, 10.64, 4.72], [10.6, 9.42, 9.18], [6.14, 0.8, 1.4], [0.0, 3.53, 3.71], [7.92, 4.91, 9.91], [0.18, 6.63, 3.11], [9.43, 1.8, 7.57], [5.22, 9.21, 9.47]]}}, "density": {"method": "The volume that VASP's r²SCAN+rVV10 gave after the learned potential's quench.", "known_error": "It was 4% from the measured density (root mean square) in 45 oxide glasses and dense films.", "g_per_cm3": 3.04}, "thermal_conductivity": {"method": "Calculated by the harmonic theory of Allen and Feldman, in r²SCAN+rVV10 without spin, by our plane-wave PAW DFT code. That relaxed the cell's atoms again at its volume, to 0.003 eV/Å, and found its force constants by perturbation theory, at 500 eV and Γ. They were interpolated to 4×4×4 wavevectors, with the long-ranged forces of the Born charges. A mode's diffusivity sums its couplings to the others by the heat flux, and we gave that sum's delta function a Gaussian's standard deviation of 1.5 meV, which is four spacings of the lower half of the modes. The modes have Bose–Einstein statistics, and the structure is frozen at every temperature. Anharmonicity, the long free paths of sound waves, any electrons' heat and a film's interfaces are left out.", "known_error": "It usually reads low, and it failed its check on films. For about 55 bulk oxide glasses at room temperature, it gave a median 0.8 of the measured value, and 0.65 to 1.1 for eight in ten. About a quarter of those were measured as diffusivities, which we multiplied by our own heat capacities. For 19 oxide and nitride films the median was 0.8 too, but that range was 0.5 to 1.6, and it predicted the changes between one laboratory's films no better than assuming none. In–Zn and In–Ga–Zn oxides read 0.45 to 0.75, and no oxide of Hf or Zr could be checked. Other temperatures are nearly unchecked, and the cold values can be much lower still, as Si₃N₄'s was at 100 K.", "at_300_k_w_per_m_k": 1.22, "along_x_y_and_z_at_300_k_w_per_m_k": [1.23, 1.33, 1.1], "by_temperature_w_per_m_k": {"100 K": 0.54, "150 K": 0.797, "200 K": 0.986, "250 K": 1.12, "300 K": 1.22, "400 K": 1.35, "500 K": 1.43, "600 K": 1.47}}, "dielectric_response": {"method": "Perturbation theory in r²SCAN+rVV10 by our DFT code, on a shifted 2×2×2 mesh, with the ions' part from the harmonic modes at Γ. One soft mode can dominate that part in a cell.", "known_error": "These weren't themselves checked against measurements. In 356 oxide cells both constants were a median 2% above those of a method in VASP, whose static constant erred by about 25% against measured oxides. That one was 1.6 to 1.8 times too high for five of nine films with much La or Zr, and only 0.4 to 0.6 of the four highest measured constants, those of Nb₂O₅, SrTa₂O₆, LaLuO₃ and a bismuth borate.", "electronic_dielectric_constant": 2.63, "static_dielectric_constant": 8.19, "mean_born_charges_e": {"Al": 2.72, "Ba": 2.65, "O": -1.77, "Si": 3.17}}, "run_times": ["r²SCAN+rVV10 relaxation, perturbation theory with a field and Allen–Feldman sums in our DFT code (101 atoms): 428 s on 16 vCPUs (AMD EPYC)."]}